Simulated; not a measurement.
{"formula": "LaSc2Ag2", "space_group": "P4/mbm", "property": "magnetic ground state among collinear orders", "method": {"name": "r²SCAN", "program": "dft", "known_error": "On metals with no moment on V to Ni or in an f shell in our tests, it told rightly whether a magnet has a net moment or is an antiferromagnet in 4 of 7, gave moments to 7 of 18 that have no magnetic order, and made weak magnets' moments several times too large. Its competing phases and elements may have used any of our builds. Put on one zero, their energies agreed within 0.13 meV per atom in nine of ten, but about one magnetic run in fifty ended in another state."}, "notes": ["The moments are spins alone, and a site's is that within a sphere whose radius is about 0.4 of its atom's shortest bond.", "The polarisation is averaged over about 0.1 eV.", "r²SCAN can give a metal moments that are too large, or that the real one lacks, and can choose the wrong order."], "caution": "Some of these results are doubtful; see the notes after them.", "structure": {"cell": {"a": 8.405, "c": 3.22}, "sites": [["La", "2a", 0, 0, 0], ["Sc", "4g", 0.1395, 0.6395, 0], ["Ag", "4h", 0.3463, 0.8463, 0.5]], "relaxed_in": "r²SCAN", "starting_structure": "a calculated one from the Alexandria database"}, "values": {"magnetic_order": "ferromagnetic", "kind_of_order_is_decided_in_this_method": false, "net_moment_μB_per_formula_unit": 1.01, "magnetisation_T": 0.1, "site_moments_μB": {"La": 0.34, "Sc": 0.14}, "spin_polarisation_at_fermi_level_percent": 23, "list_of_orders": [{"order": "parallel spins", "energy_meV_per_magnetic_atom": 0}, {"order": "spins opposed in none of the La–La pairs at 3.22 Å, all of the Sc–Sc pairs at 3.32 Å and half of the La–La pairs at 5.94 Å", "energy_meV_per_magnetic_atom": 0.4}, {"order": "spins opposed in none of the La–La pairs at 3.22 Å and all at 5.94 Å (no moment on Sc)", "energy_meV_per_magnetic_atom": 10.4}]}, "ground_state": {"method": "r²SCAN", "program": "dft", "energy_above_hull_meV_per_atom": 88}, "notes_on_the_results": {"notes": ["By their coarse meshes of k-points, the list's energies can be several meV off.", "The magnetic order is undecided, since the lowest states are too close to rank with confidence. One of them has opposed spins and no net moment, and the values are for another.", "This is the lowest state found from eight collinear starts. The list's distances and energies, per La, are from rougher runs with fewer k-points, on the structure relaxed from parallel spins. With the full k-points, and relaxed only where that promised a gain, the best other state lies 2.2 meV per La higher. The list leaves out further states, from +40 up."]}}